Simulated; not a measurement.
{"formula": "CuGaSeS", "space_group": "I2_12_12_1", "property": "point defect", "of": {"defect": "Ga vacancy"}, "method": {"name": "HSE06 supercell at one k-point, with the atoms held where r²SCAN left them after a search in PBEsol, and corrected for its size", "program": "VASP 6.6.1, with our DFT code for the band gap and the permittivities, and pydefect 0.10.1 for the correction", "known_error": "This sort of defect wasn't checked systematically, but donors' levels deeper than 0.1 eV were 0.3 eV from measured ones on average, and anion vacancies' 0.5 eV."}, "notes": ["Charges from +1 to −3 were calculated, in a supercell of 48 atoms whose images lie 10.2 Å apart. There, at one mean-value k-point, away from Γ, VASP relaxed 28 defect structures with PBEsol, and then, with r²SCAN, the best at each charge that the defect held. A relaxation stops, often at its first step in the second functional, once it is predicted to gain under 4 meV more in the first or 8 meV in the second, and that gain is counted. One that runs out of steps may have up to 50 meV left. The size correction (after Kumagai and Oba) uses a static permittivity of 10.4 to 11.2 by axis.", "At a charge of −1 or above, the vacancy's holes can bond the anions around it in many ways. So further starting structures brought those anions together, or moved one towards the empty site. The most promising new structures, if any, were also relaxed in r²SCAN, and count where it finds them clearly lower. A still lower one isn't ruled out.", "Each charge's spin was chosen at a k-point that splits degenerate levels, and in PBEsol unless another came close there, so a higher one may be the true one.", "The remaining notes are on the crystal's structure and ground state.", "r²SCAN puts Cu's and Ag's filled d levels too high, so such a compound's gap is typically 0.6 to 1.1 eV too narrow, and can close."], "caution": "Some of these results are doubtful; see the notes after them.", "structure": {"cell": {"a": 5.437, "b": 5.477, "c": 10.821}, "sites": [["Cu", "4c", 0, 0.25, 0.1101], ["Ga", "4c", 0, 0.25, 0.6216], ["Se", "4a", 0.7593, 0, 0.25], ["S", "4b", 0.25, 0.9949, 0]], "relaxed_in": "r²SCAN", "starting_structure": "a calculated one from the Materials Project"}, "values": {"host_band_gap_eV": 1.74, "stable_charges": [0, -1, -2, -3], "further_charges_may_be_stable": true, "transition_levels": [{"charges": "0/-1", "above_valence_band_eV": null, "below_conduction_band_eV": null}, {"charges": "-1/-2", "above_valence_band_eV": null, "below_conduction_band_eV": null}, {"charges": "-2/-3", "above_valence_band_eV": null, "below_conduction_band_eV": null}]}, "ground_state": {"method": "r²SCAN", "program": "our DFT code", "energy_above_hull_meV_per_atom": 8, "magnetic_order": "none"}, "notes_on_the_results": {"notes": ["VASP then ran HSE06 on four of the defect's structures and on the perfect cell, with the atoms held. Those are the states that were stable in r²SCAN or might become so, and the hybrid hasn't tested any other charge. The valence-band top is the perfect cell's highest level, moved by r²SCAN's step from its k-point to the true top, and the gap of 1.7 eV is HSE06's by our DFT code.", "A carrier is widely spread in the hybrid. In so small a cell its exchange with itself and the size correction then make its level too deep, so that isn't settled. In our tests such acceptors came out 0.15 to 0.35 eV deeper than measured.", "As the Fermi level rises through the gap, the defect's charge goes from 0 to −1, then −2, then −3. (0/−1) isn't settled, and came out 0.33 eV above the valence-band top and 1.42 eV below the conduction-band bottom. (−1/−2) isn't settled, and came out 0.73 eV above the valence-band top and 1.01 eV below the conduction-band bottom. (−2/−3) isn't settled, and came out 1.19 eV above the valence-band top and 0.55 eV below the conduction-band bottom. No positive state was found to be stable in the gap.", "Counting from the valence-band top, the study from r²SCAN's energies, in the same gap, has (0/−1) at 0.12 eV; (−1/−2) at 0.45 eV; (−2/−3) at 0.87 eV.", "At a charge of −3, its 2 nearest S (at first 2.32 Å away) move about 0.05 Å inwards, and its 2 nearest Se (at first 2.41 Å away) move about 0.15 Å inwards. At a charge of −2, with one unpaired electron and 33% of the atoms' spin on two Se, its 2 nearest S (at first 2.32 Å away) move about 0.05 Å inwards, and its 2 nearest Se (at first 2.41 Å away) move about 0.2 Å inwards. At a charge of −1, with two unpaired electrons and 49% of the atoms' spin on two Se, one S and three Cu, its 2 nearest S (at first 2.32 Å away) move by under 0.05 Å on average, and its 2 nearest Se (at first 2.41 Å away) move about 0.2 Å inwards. At a charge of 0, with one unpaired electron, its 2 nearest S (at first 2.32 Å away) move by under 0.05 Å on average, and its 2 nearest Se (at first 2.41 Å away) move about 0.2 Å inwards.", "At a charge of 0, −1 and −2 a carrier has a wide orbital, which in so small a cell gains up to 0.14 eV too much by exchange with itself, so it may be bound that much less.", "The study in r²SCAN has these doubts, which the hybrid hasn't tested. With the Fermi level at the valence-band top, Cu on Ga's site and a distant vacancy of Cu together cost 1.5 eV less, so there this vacancy may turn into such a pair.", "In r²SCAN another spin lay about as low at a charge of −1. The hybrid wasn't run with that spin, so such a charge may be more stable than it seems here."]}, "run_times": {"this_property": ["Our DFT code, r²SCAN single point (8 atoms, 72 k-points): 7 s on 4 vCPUs (Intel Xeon 6975P-C).", "Our DFT code, HSE06 single point with band energies (8 atoms, 5×5×5 k-mesh, bands at 1 k-point): 80 s on 16 vCPUs (AMD EPYC).", "Our DFT code, r²SCAN single point with band energies (8 atoms, 128 k-points, bands at 4 k-points): 19 s on 4 vCPUs (AMD EPYC).", "Our DFT code, r²SCAN DFPT Γ-point phonons, permittivity and Born charges with their ground state (8 atoms, 128 k-points, 10×10×10 k-mesh for the density and further k-points of its own for the field's response): 81 s on 16 vCPUs (AMD EPYC).", "pydefect, finite-size charge corrections, 31 runs: 1 to 3 s each on 4 vCPUs, summing to 73 s.", "Its runs, timed or not, include those on the perfect crystal, and the semilocal search for the defect's structures."]}}